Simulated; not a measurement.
{"material": "Ni₃Sn₄ on AlGaAs₂(110)", "family": "metallic compounds on III–V and II–VI semiconductors", "design": {"semiconductor": "AlGaAs2", "face": "(110)", "contact": "Ni3Sn4"}, "name": "Ni₃Sn₄ on AlGaAs₂(110)", "semiconductor": "AlGaAs2", "semiconductor_face": "(110)", "contact": "Ni3Sn4", "contact_structure": "relaxed from COD 2106093", "contact_space_group": "C2/m", "spin": "none, so any magnetic order is left out", "terminating_element": null, "segregated_element": null, "method": "Periodic cells of alternating semiconductor and contact, each with two interfaces and its own orientation of the contact, which takes the strain. The learned potential PET-MAD chose each cell's endings and arrangement. Our DFT code then relaxed all but the semiconductor's middle in r²SCAN (PAW, 480 eV). A barrier joins r²SCAN's Fermi level to the bulk's HSE06 band edges through the electrostatic potential in that middle, with spin–orbit coupling in the valence edge. It and the interface energy are means of the cell's two interfaces. The interface energy is against the bulk semiconductor and the strained contact, whose strain energy is the learned potential's, at the chemical potentials given, which are in the middle of any range that is left free, and against the pure element for any added atoms. That with no reservoir has each cell at the potentials that favour it least, of those that the two crystals allow with the difference between the two mixed elements held as given. A relaxation has settled once its forces are under 0.12 eV/Å and the next step promises under 0.03 eV, or once they are under 0.35 eV/Å and two steps have gained under 0.03 eV.", "check_against_measurements": {"summary": "This method failed its comparison with measurements on such contacts. Against 47 published barriers of cleanly laid contacts on III–V crystals, nearly all pure metals and two on an antimony-covered face, it was 0.30 eV off (root mean square), and 0.19 eV too low on average. The difference between two contacts on one crystal was 0.22 eV off, which is worse than the 0.17 eV of predicting none, though the difference between two semiconductors under one metal did beat that. These compounds, the ordered alloys and interface energies are unchecked. So these values are this method's, and aren't known to be a real contact's.", "properties": {}}, "notes": ["arsenic's chemical potential is against its layers as r²SCAN relaxed them, which lie much further apart than in grey arsenic", "every interface is clean and at 0 K; the search lets the outer 3 to 4 Å of each crystal mix, which for a reactive metal can take up most or all of the contact, as that may be only 11 Å thick", "the search is short and can miss the lowest arrangement, and the barriers have no image lowering or band bending", "the k-mesh is shifted to leave out the zone's centre, so states at a band's very edge aren't sampled; a negative barrier means that the Fermi level lies in the band, and its size is rough", "VASP supplied the band edges' small steps from the k-mesh to the true extrema, and the spin–orbit shift", "the two mixed elements' chemical potentials differ as the energies of formation of AlAs and GaAs do, or as nearly as the contact allows", "AlGaAs₂ is an ordered crystal, which stands for the alloy with equal parts", "a parent compound's calculated gap is 0.2 to 0.4 eV too narrow, so this crystal's is probably narrower than the real alloy's"], "electron_barrier_eV": 1.01, "hole_barrier_eV": 0.73, "hse06_band_gap_eV": 1.74, "interface_energy_J_per_m2": 0.89, "interface_energy_with_no_reservoir_J_per_m2": 0.93, "values_are": "means over the cells", "cells_without_a_result": 0, "barrier_standard_error_eV": 0.07, "barrier_standard_error_is": "from the 0.14 eV by which such a contact's cells usually scatter", "chemical_potentials_against_the_elements_eV": {"Al": -0.79, "Ga": -0.45, "As": -0.45, "Ni": -0.29, "Sn": -0.21}, "cells": [{"contact_face": "(31-1)", "contact_strains_percent": [2.5, -4.2], "area_angstrom2": 91.0, "formula": "Al28As60Ga32Ni28Sn40", "electron_barrier_eV": 1.13, "hole_barrier_eV": 0.61, "interface_energy_J_per_m2": 0.91, "k_mesh": [4, 2, 1], "largest_force_eV_per_angstrom": 0.032, "relaxation_settled": true, "thickest_mixed_layer_angstrom": 0.0, "contact_atoms": 68, "contact_atoms_over_3.6_angstrom_from_the_semiconductors": 52, "structure_from_the_learned_potential": {"lattice_angstrom": [[4.015, 5.667, 0.0], [-12.044, 5.667, 0.0], [0.691, 2.287, 44.369]], "species": ["Sn", "Sn", "Sn", "Sn", "Ni", "Ni", "Ni", "Ni", "Ni", "Ni", "Sn", "Sn", "Sn", "Sn", "Ni", "Sn", "Sn", "Ni", "Sn", "Sn", "As", "Ga", "As", "Ga", "As", "As", "Ga", "Ga", "Al", "As", "Al", "Al", "Al", "As", "As", "As", "As", "As", "As", "As", "Ga", "Ga", "Ga", "Ga", "Al", "Al", "Al", "Al", "As", "As", "As", "As", "Ga", "As", "Ga", "As", "Ga", "As", "Ga", "As", "Al", "Al", "Al", "Al", "As", "As", "As", "As", "Ga", "As", "Ga", "As", "Ga", "As", "Ga", "As", "Al", "Al", "Al", "Al", "As", "As", "As", "As", "Ga", "As", "Ga", "As", "Ga", "As", "Ga", "As", "Al", "Al", "Al", "Al", "As", "As", "As", "As", "Ga", "As", "Ga", "As", "Ga", "As", "Ga", "As", "As", "As", "As", "As", "Al", "Al", "Al", "Al", "Ga", "Ga", "Ga", "Ga", "As", "As", "As", "As", "Al", "As", "As", "As", "As", "Al", "Al", "Al", "Ga", "As", "Ga", "As", "Ga", "As", "As", "Ga", "Sn", "Sn", "Sn", "Ni", "Ni", "Sn", "Sn", "Sn", "Sn", "Sn", "Ni", "Ni", "Ni", "Ni", "Ni", "Ni", "Sn", "Sn", "Sn", "Sn", "Sn", "Sn", "Ni", "Ni", "Sn", "Sn", "Ni", "Ni", "Sn", "Sn", "Ni", "Ni", "Sn", "Sn", "Sn", "Sn", "Ni", "Ni", "Sn", "Sn", "Ni", "Ni", "Sn", "Sn", "Ni", "Ni", "Sn", "Sn"], "cartesian_positions_angstrom": [[-3.654, 2.784, -19.279], [-9.61, 5.564, -19.096], [0.469, 4.905, -19.032], [-5.6, 7.798, -18.95], [-4.164, 5.35, -19.013], [-10.208, 8.172, -19.023], [-5.895, 3.578, -18.012], [0.172, 0.728, -17.993], [-3.609, 7.434, -17.502], [2.472, 4.48, -17.474], [-8.227, 7.634, -17.344], [-2.143, 4.574, -17.305], [-2.03, 1.337, -16.788], [-8.065, 4.178, -16.554], [0.164, 5.178, -16.474], [-4.924, 5.432, -16.497], [-1.275, 7.385, -16.408], [-5.898, 8.01, -16.392], [0.939, 2.72, -16.376], [-7.33, 10.246, -16.21], [-6.083, 7.303, -14.152], [-7.984, 5.718, -14.179], [-10.02, 7.182, -14.108], [0.044, 5.496, -14.109], [-1.961, 1.336, -14.05], [-1.968, 6.996, -13.889], [-4.122, 5.805, -13.93], [-7.944, 11.358, -13.853], [-1.997, 2.827, -12.093], [-8.034, 4.306, -12.117], [-6.002, 8.538, -12.042], [-10.017, 8.493, -12.038], [-2.031, 8.548, -12.022], [-4.017, 4.234, -12.063], [0.017, 4.19, -12.037], [-8.014, 9.896, -11.941], [-2.021, 1.428, -10.06], [-5.998, 7.083, -10.057], [-2.011, 7.091, -10.041], [-10.024, 7.082, -10.031], [-0.004, 5.66, -10.054], [-8.017, 5.668, -10.058], [-4.003, 5.651, -10.037], [-8.034, 11.354, -9.983], [-6.013, 8.492, -8.039], [-2.011, 2.827, -8.037], [-2.007, 8.494, -8.028], [-10.037, 8.5, -8.028], [-0.004, 4.241, -8.036], [-8.024, 4.244, -8.041], [-4.014, 4.237, -8.026], [-8.025, 9.902, -8.009], [-8.029, 5.667, -6.022], [-6.022, 7.089, -6.022], [-4.015, 5.667, -6.022], [-2.007, 7.089, -6.022], [4.015, 5.667, -6.022], [-10.037, 7.089, -6.022], [0.0, 5.667, -6.022], [-2.007, 1.422, -6.022], [-6.022, 8.5, -4.015], [-6.022, 2.833, -4.015], [2.007, 2.833, -4.015], [-2.007, 2.833, -4.015], [-8.029, 4.245, -4.015], [-4.015, 4.245, -4.015], [-8.029, 9.911, -4.015], [0.0, 4.245, -4.015], [-8.029, 5.667, -2.007], [-6.022, 7.089, -2.007], [-4.015, 5.667, -2.007], [-2.007, 7.089, -2.007], [4.015, 5.667, -2.007], [-10.037, 7.089, -2.007], [0.0, 5.667, -2.007], [-2.007, 1.422, -2.007], [-6.022, 8.5, 0.0], [-6.022, 2.833, 0.0], [-10.037, 8.5, 0.0], [-2.007, 2.833, 0.0], [-8.029, 4.245, 0.0], [-4.015, 4.245, 0.0], [-8.029, 9.911, 0.0], [0.0, 4.245, 0.0], [-8.029, 5.667, 2.007], [-6.022, 7.089, 2.007], [-4.015, 5.667, 2.007], [-2.007, 7.089, 2.007], [4.015, 5.667, 2.007], [-10.037, 7.089, 2.007], [0.0, 5.667, 2.007], [-2.007, 1.422, 2.007], [-6.022, 8.5, 4.015], [-6.022, 2.833, 4.015], [-10.037, 8.5, 4.015], [-2.007, 2.833, 4.015], [-8.029, 4.245, 4.015], [-4.015, 4.245, 4.015], [-8.029, 9.911, 4.015], [0.0, 4.245, 4.015], [-8.029, 5.667, 6.022], [-6.022, 7.089, 6.022], [-4.015, 5.667, 6.022], [-2.007, 7.089, 6.022], [4.015, 5.667, 6.022], [-10.037, 7.089, 6.022], [0.0, 5.667, 6.022], [-2.007, 1.422, 6.022], [-8.035, 9.907, 8.023], [-4.015, 4.237, 8.024], [0.002, 4.244, 8.038], [-8.04, 4.243, 8.039], [-2.012, 8.504, 8.014], [-10.042, 8.495, 8.033], [-6.03, 8.494, 8.038], [-2.005, 2.827, 8.039], [-4.03, 5.676, 10.021], [-8.024, 11.325, 10.027], [0.02, 5.665, 10.053], [-8.055, 5.671, 10.055], [-2.001, 7.067, 9.994], [-6.04, 7.086, 10.056], [-10.052, 7.103, 10.058], [-1.995, 1.433, 10.067], [-2.036, 8.532, 11.94], [-8.01, 9.872, 12.016], [-4.054, 4.259, 12.026], [-8.05, 4.213, 12.04], [0.005, 4.268, 12.091], [-2.028, 2.904, 12.052], [-10.035, 8.516, 12.082], [-6.01, 8.439, 12.112], [-8.092, 11.445, 13.85], [-2.06, 7.108, 13.893], [0.025, 5.809, 14.003], [-9.983, 7.005, 14.003], [-4.003, 5.61, 14.072], [-6.052, 7.025, 14.134], [-2.011, 1.592, 14.095], [-7.999, 5.4, 14.201], [-2.721, 8.048, 16.28], [-3.101, 4.3, 16.345], [3.2, 4.989, 16.294], [-8.171, 4.551, 16.432], [-2.194, 1.832, 16.417], [-9.003, 7.017, 16.542], [-5.966, 8.4, 16.577], [-0.008, 5.587, 16.745], [0.146, 2.01, 17.325], [-5.872, 5.067, 17.351], [-6.514, 10.838, 17.473], [-0.466, 8.098, 17.487], [-8.164, 8.939, 18.003], [-2.189, 6.21, 18.019], [-3.867, 4.416, 18.996], [-9.918, 7.202, 19.048], [-2.488, 1.97, 18.961], [-8.525, 4.765, 19.007], [1.552, 4.13, 19.125], [-4.434, 6.978, 19.224], [-1.608, 8.215, 19.749], [-7.657, 10.993, 19.733], [-0.167, 2.297, 20.019], [-6.187, 5.148, 20.048], [-7.523, 7.493, 20.012], [-1.493, 4.68, 19.957], [-3.853, 8.893, 20.867], [2.159, 6.039, 20.816], [-10.194, 7.51, 21.64], [-4.165, 4.676, 21.617], [-5.542, 7.035, 21.721], [0.476, 4.191, 21.684], [-0.093, 6.797, 21.908], [-6.11, 9.647, 21.938], [-7.275, 5.213, 22.467], [-1.264, 2.359, 22.43], [-1.824, 4.974, 22.641], [-7.851, 7.82, 22.678], [2.814, 4.501, 22.736], [-3.195, 7.337, 22.736], [-9.527, 5.972, 23.54], [-3.517, 3.116, 23.507], [0.156, 4.478, 24.364], [-5.871, 7.357, 24.402], [-7.216, 9.714, 24.336], [-1.179, 6.852, 24.336], [-5.768, 3.804, 24.622], [0.289, 0.999, 24.634]]}, "structure_relaxed_in_r2scan": {"lattice_angstrom": [[4.015, 5.667, 0.0], [-12.044, 5.667, 0.0], [0.721, 2.267, 44.414]], "species": ["Sn", "Sn", "Sn", "Sn", "Ni", "Ni", "Ni", "Ni", "Ni", "Ni", "Sn", "Sn", "Sn", "Sn", "Ni", "Sn", "Sn", "Ni", "Sn", "Sn", "As", "Ga", "As", "Ga", "As", "As", "Ga", "Ga", "Al", "As", "Al", "Al", "Al", "As", "As", "As", "As", "As", "As", "As", "Ga", "Ga", "Ga", "Ga", "Al", "Al", "Al", "Al", "As", "As", "As", "As", "Ga", "As", "Ga", "As", "Ga", "As", "Ga", "As", "Al", "Al", "Al", "Al", "As", "As", "As", "As", "Ga", "As", "Ga", "As", "Ga", "As", "Ga", "As", "Al", "Al", "Al", "Al", "As", "As", "As", "As", "Ga", "As", "Ga", "As", "Ga", "As", "Ga", "As", "Al", "Al", "Al", "Al", "As", "As", "As", "As", "Ga", "As", "Ga", "As", "Ga", "As", "Ga", "As", "As", "As", "As", "As", "Al", "Al", "Al", "Al", "Ga", "Ga", "Ga", "Ga", "As", "As", "As", "As", "Al", "As", "As", "As", "As", "Al", "Al", "Al", "Ga", "As", "Ga", "As", "Ga", "As", "As", "Ga", "Sn", "Sn", "Sn", "Ni", "Ni", "Sn", "Sn", "Sn", "Sn", "Sn", "Ni", "Ni", "Ni", "Ni", "Ni", "Ni", "Sn", "Sn", "Sn", "Sn", "Sn", "Sn", "Ni", "Ni", "Sn", "Sn", "Ni", "Ni", "Sn", "Sn", "Ni", "Ni", "Sn", "Sn", "Sn", "Sn", "Ni", "Ni", "Sn", "Sn", "Ni", "Ni", "Sn", "Sn", "Ni", "Ni", "Sn", "Sn"], "cartesian_positions_angstrom": [[-3.659, 2.81, -19.306], [-9.608, 5.576, -19.132], [0.459, 4.905, -19.048], [-5.616, 7.795, -18.96], [-4.198, 5.356, -19.021], [-10.239, 8.181, -18.984], [-5.927, 3.57, -18.048], [0.172, 0.723, -18.008], [-3.617, 7.439, -17.507], [2.464, 4.51, -17.475], [-8.224, 7.6, -17.36], [-2.16, 4.57, -17.286], [-2.017, 1.346, -16.738], [-8.064, 4.195, -16.535], [0.176, 5.178, -16.488], [-4.936, 5.382, -16.492], [-1.251, 7.426, -16.42], [-5.888, 8.012, -16.38], [0.948, 2.725, -16.364], [-7.333, 10.236, -16.218], [-6.062, 7.304, -14.141], [-7.972, 5.717, -14.174], [-10.025, 7.178, -14.105], [0.05, 5.485, -14.106], [-1.964, 1.311, -14.016], [-1.959, 6.986, -13.909], [-4.116, 5.778, -13.954], [-7.948, 11.329, -13.852], [-1.994, 2.826, -12.076], [-8.032, 4.309, -12.102], [-6.007, 8.546, -12.034], [-10.014, 8.492, -12.029], [-2.024, 8.55, -12.03], [-4.008, 4.237, -12.049], [0.018, 4.192, -12.032], [-8.018, 9.899, -11.914], [-2.018, 1.429, -10.052], [-5.998, 7.086, -10.057], [-2.008, 7.094, -10.05], [-10.021, 7.08, -10.027], [-0.003, 5.667, -10.055], [-8.013, 5.67, -10.051], [-4.003, 5.656, -10.036], [-8.034, 11.363, -9.973], [-6.011, 8.496, -8.039], [-2.013, 2.834, -8.033], [-2.006, 8.496, -8.03], [-10.036, 8.504, -8.028], [-0.004, 4.25, -8.038], [-8.021, 4.251, -8.039], [-4.015, 4.247, -8.025], [-8.024, 9.909, -8.007], [-8.029, 5.667, -6.022], [-6.022, 7.089, -6.022], [-4.015, 5.667, -6.022], [-2.007, 7.089, -6.022], [4.015, 5.667, -6.022], [-10.037, 7.089, -6.022], [0.0, 5.667, -6.022], [-2.007, 1.422, -6.022], [-6.022, 8.5, -4.015], [-6.022, 2.833, -4.015], [2.007, 2.833, -4.015], [-2.007, 2.833, -4.015], [-8.029, 4.245, -4.015], [-4.015, 4.245, -4.015], [-8.029, 9.911, -4.015], [0.0, 4.245, -4.015], [-8.029, 5.667, -2.007], [-6.022, 7.089, -2.007], [-4.015, 5.667, -2.007], [-2.007, 7.089, -2.007], [4.015, 5.667, -2.007], [-10.037, 7.089, -2.007], [0.0, 5.667, -2.007], [-2.007, 1.422, -2.007], [-6.022, 8.5, 0.0], [-6.022, 2.833, 0.0], [-10.037, 8.5, 0.0], [-2.007, 2.833, 0.0], [-8.029, 4.245, 0.0], [-4.015, 4.245, 0.0], [-8.029, 9.911, 0.0], [0.0, 4.245, 0.0], [-8.029, 5.667, 2.007], [-6.022, 7.089, 2.007], [-4.015, 5.667, 2.007], [-2.007, 7.089, 2.007], [4.015, 5.667, 2.007], [-10.037, 7.089, 2.007], [0.0, 5.667, 2.007], [-2.007, 1.422, 2.007], [-6.022, 8.5, 4.015], [-6.022, 2.833, 4.015], [-10.037, 8.5, 4.015], [-2.007, 2.833, 4.015], [-8.029, 4.245, 4.015], [-4.015, 4.245, 4.015], [-8.029, 9.911, 4.015], [0.0, 4.245, 4.015], [-8.029, 5.667, 6.022], [-6.022, 7.089, 6.022], [-4.015, 5.667, 6.022], [-2.007, 7.089, 6.022], [4.015, 5.667, 6.022], [-10.037, 7.089, 6.022], [0.0, 5.667, 6.022], [-2.007, 1.422, 6.022], [-8.038, 9.919, 8.018], [-4.017, 4.248, 8.022], [0.0, 4.253, 8.034], [-8.04, 4.255, 8.037], [-2.014, 8.51, 8.014], [-10.043, 8.502, 8.03], [-6.033, 8.505, 8.031], [-2.008, 2.834, 8.038], [-4.033, 5.694, 10.008], [-8.029, 11.342, 10.017], [0.018, 5.679, 10.043], [-8.057, 5.68, 10.05], [-2.001, 7.074, 9.99], [-6.044, 7.092, 10.04], [-10.052, 7.111, 10.053], [-1.998, 1.445, 10.067], [-2.029, 8.542, 11.932], [-8.012, 9.896, 11.996], [-4.053, 4.28, 11.998], [-8.051, 4.216, 12.023], [0.002, 4.284, 12.073], [-2.03, 2.923, 12.043], [-10.036, 8.536, 12.066], [-6.02, 8.455, 12.082], [-8.098, 11.45, 13.862], [-2.065, 7.118, 13.889], [0.02, 5.81, 14.01], [-9.976, 7.009, 13.97], [-4.009, 5.598, 14.077], [-6.07, 7.026, 14.095], [-2.021, 1.605, 14.077], [-8.017, 5.412, 14.175], [-2.728, 8.045, 16.275], [-3.106, 4.3, 16.34], [3.201, 4.945, 16.292], [-8.193, 4.551, 16.424], [-2.214, 1.835, 16.411], [-9.023, 7.03, 16.518], [-5.992, 8.408, 16.511], [-0.01, 5.529, 16.744], [0.129, 2.03, 17.325], [-5.875, 5.09, 17.348], [-6.514, 10.812, 17.465], [-0.467, 8.054, 17.497], [-8.173, 8.924, 18.03], [-2.205, 6.212, 18.03], [-3.858, 4.4, 18.985], [-9.898, 7.181, 19.022], [-2.482, 1.971, 18.977], [-8.528, 4.762, 19.015], [1.532, 4.11, 19.144], [-4.448, 6.958, 19.239], [-1.602, 8.212, 19.755], [-7.656, 10.966, 19.727], [-0.168, 2.244, 20.055], [-6.204, 5.118, 20.082], [-7.516, 7.5, 20.028], [-1.49, 4.684, 19.972], [-3.847, 8.887, 20.882], [2.163, 6.028, 20.842], [-10.184, 7.486, 21.645], [-4.152, 4.663, 21.631], [-5.525, 7.052, 21.722], [0.495, 4.194, 21.683], [-0.097, 6.78, 21.925], [-6.115, 9.643, 21.957], [-7.259, 5.202, 22.486], [-1.244, 2.345, 22.453], [-1.815, 4.934, 22.676], [-7.849, 7.781, 22.712], [2.821, 4.489, 22.775], [-3.192, 7.337, 22.763], [-9.526, 5.958, 23.564], [-3.508, 3.096, 23.528], [0.169, 4.439, 24.4], [-5.867, 7.344, 24.418], [-7.195, 9.728, 24.35], [-1.151, 6.859, 24.344], [-5.756, 3.783, 24.65], [0.294, 0.997, 24.672]]}}, {"contact_face": "(10-1)", "contact_strains_percent": [-1.0, -5.0], "area_angstrom2": 91.0, "formula": "Al28As56Ga28Ni30Sn36", "electron_barrier_eV": 0.96, "hole_barrier_eV": 0.78, "interface_energy_J_per_m2": 0.85, "rough_electron_barriers_at_the_semiconductors_upper_and_lower_faces_from_the_field_in_its_middle_eV": [1.04, 0.88], "k_mesh": [4, 2, 1], "largest_force_eV_per_angstrom": 0.079, "relaxation_settled": true, "thickest_mixed_layer_angstrom": 0.0, "contact_atoms": 66, "contact_atoms_over_3.6_angstrom_from_the_semiconductors": 42, "structure_from_the_learned_potential": {"lattice_angstrom": [[8.029, 0.0, 0.0], [0.0, 11.333, 0.0], [-4.026, -2.372, 40.537]], "species": ["Ni", "Ni", "Sn", "Sn", "Sn", "Sn", "Sn", "Sn", "Sn", "Sn", "Ni", "Ni", "Ni", "Ni", "Ni", "Ni", "Sn", "Sn", "As", "As", "Ga", "Ga", "Ga", "Ga", "As", "As", "Al", "Al", "As", "As", "As", "As", "Al", "Al", "As", "As", "Ga", "Ga", "As", "As", "Ga", "Ga", "Al", "Al", "Al", "Al", "As", "As", "As", "As", "Ga", "As", "Ga", "As", "Ga", "As", "Ga", "As", "Al", "Al", "Al", "Al", "As", "As", "As", "As", "Ga", "As", "Ga", "As", "Ga", "As", "Ga", "As", "Al", "Al", "Al", "Al", "As", "As", "As", "As", "Ga", "As", "Ga", "As", "Ga", "As", "Ga", "As", "Al", "Al", "Al", "Al", "As", "As", "As", "As", "Ga", "As", "Ga", "As", "Ga", "As", "Ga", "As", "As", "As", "As", "As", "Al", "Al", "Al", "Al", "Ga", "Ga", "As", "Ga", "Ga", "As", "As", "As", "Al", "Al", "As", "As", "As", "As", "Al", "Al", "Sn", "Sn", "Ni", "Ni", "Ni", "Ni", "Ni", "Ni", "Sn", "Sn", "Sn", "Sn", "Sn", "Sn", "Sn", "Sn", "Ni", "Ni", "Ni", "Ni", "Ni", "Ni", "Sn", "Sn", "Sn", "Sn", "Sn", "Sn", "Sn", "Sn", "Ni", "Ni", "Ni", "Ni", "Ni", "Ni", "Sn", "Sn", "Sn", "Sn", "Sn", "Sn", "Sn", "Sn", "Ni", "Ni", "Ni", "Ni"], "cartesian_positions_angstrom": [[6.029, 3.465, -18.041], [2.014, 3.465, -18.041], [8.038, 8.553, -17.942], [4.023, 8.553, -17.942], [8.037, 1.908, -17.401], [4.022, 1.908, -17.401], [2.014, 6.002, -17.208], [6.029, 6.002, -17.208], [6.032, 10.536, -16.587], [2.018, 10.536, -16.587], [8.037, 4.388, -16.594], [4.022, 4.388, -16.594], [4.02, 6.966, -15.829], [8.035, 6.966, -15.829], [4.026, 9.352, -15.526], [8.04, 9.352, -15.526], [2.017, 3.436, -15.341], [6.031, 3.436, -15.341], [6.03, 7.922, -14.682], [2.015, 7.921, -14.682], [4.027, 5.242, -14.289], [0.014, 5.242, -14.289], [4.022, 11.21, -14.117], [8.036, 11.21, -14.117], [6.031, 1.311, -13.854], [2.016, 1.311, -13.854], [6.026, 8.516, -12.203], [2.012, 8.516, -12.203], [4.019, 4.233, -12.038], [8.034, 4.233, -12.038], [4.02, 9.903, -12.021], [8.034, 9.903, -12.021], [2.011, 2.8, -11.923], [6.026, 2.8, -11.924], [6.025, 7.11, -10.147], [2.01, 7.11, -10.147], [8.032, 5.706, -10.06], [4.017, 5.706, -10.06], [2.013, 1.392, -9.953], [6.027, 1.392, -9.954], [0.005, 11.298, -9.995], [4.019, 11.298, -9.995], [2.009, 8.472, -8.065], [6.024, 8.472, -8.065], [2.007, 2.854, -8.002], [6.022, 2.854, -8.002], [8.03, 4.266, -8.051], [4.015, 4.266, -8.051], [8.031, 9.875, -8.008], [4.016, 9.875, -8.008], [8.029, 0.0, -6.022], [6.022, 7.089, -6.022], [8.029, 5.667, -6.022], [6.022, 1.422, -6.022], [4.015, 0.0, -6.022], [2.007, 7.089, -6.022], [4.015, 5.667, -6.022], [2.007, 1.422, -6.022], [6.022, 8.5, -4.015], [6.022, 2.833, -4.015], [2.007, 8.5, -4.015], [2.007, 2.833, -4.015], [8.029, 9.911, -4.015], [8.029, 4.245, -4.015], [4.015, 9.911, -4.015], [4.015, 4.245, -4.015], [8.029, 0.0, -2.007], [6.022, 7.089, -2.007], [8.029, 5.667, -2.007], [6.022, 1.422, -2.007], [4.015, 0.0, -2.007], [2.007, 7.089, -2.007], [4.015, 5.667, -2.007], [2.007, 1.422, -2.007], [6.022, 8.5, 0.0], [6.022, 2.833, 0.0], [2.007, 8.5, 0.0], [2.007, 2.833, 0.0], [8.029, 9.911, 0.0], [8.029, 4.245, 0.0], [4.015, 9.911, 0.0], [4.015, 4.245, 0.0], [8.029, 0.0, 2.007], [6.022, 7.089, 2.007], [8.029, 5.667, 2.007], [6.022, 1.422, 2.007], [4.015, 0.0, 2.007], [2.007, 7.089, 2.007], [4.015, 5.667, 2.007], [2.007, 1.422, 2.007], [6.022, 8.5, 4.015], [6.022, 2.833, 4.015], [2.007, 8.5, 4.015], [2.007, 2.833, 4.015], [8.029, 9.911, 4.015], [8.029, 4.245, 4.015], [4.015, 9.911, 4.015], [4.015, 4.245, 4.015], [8.029, 0.0, 6.022], [6.022, 7.089, 6.022], [8.029, 5.667, 6.022], [6.022, 1.422, 6.022], [4.015, 0.0, 6.022], [2.007, 7.089, 6.022], [4.015, 5.667, 6.022], [2.007, 1.422, 6.022], [4.011, 9.936, 8.017], [8.025, 9.936, 8.017], [8.026, 4.209, 8.063], [4.011, 4.209, 8.063], [2.003, 8.548, 7.954], [6.018, 8.548, 7.954], [2.004, 2.794, 8.105], [6.019, 2.794, 8.105], [4.013, 11.403, 9.988], [-0.001, 11.403, 9.988], [6.019, 7.087, 9.906], [-0.004, 5.665, 10.034], [4.011, 5.665, 10.034], [2.004, 7.087, 9.906], [2.006, 1.476, 10.197], [6.021, 1.476, 10.197], [6.016, 8.602, 11.808], [2.001, 8.602, 11.808], [4.009, 9.994, 12.011], [8.023, 9.994, 12.011], [4.013, 4.614, 12.4], [-0.002, 4.614, 12.4], [2.001, 1.787, 12.761], [6.016, 1.787, 12.761], [6.018, 6.42, 13.368], [2.003, 6.42, 13.368], [8.024, 0.393, 13.555], [4.009, 0.393, 13.555], [-0.006, 2.838, 13.854], [4.009, 2.838, 13.854], [4.01, 5.402, 14.692], [8.024, 5.402, 14.692], [6.016, 10.609, 14.724], [2.002, 10.609, 14.724], [6.016, 3.787, 15.243], [2.001, 3.787, 15.243], [-0.006, 7.894, 15.458], [4.008, 7.894, 15.458], [4.009, 1.26, 15.943], [8.023, 1.26, 15.943], [2.003, 6.308, 16.105], [6.017, 6.308, 16.105], [2.002, 8.955, 16.622], [6.017, 8.955, 16.622], [2.002, 11.523, 17.296], [6.017, 11.523, 17.296], [4.012, 5.307, 17.402], [-0.003, 5.307, 17.402], [-0.005, 9.958, 17.914], [4.01, 9.958, 17.914], [2.003, 2.697, 18.037], [6.018, 2.697, 18.037], [6.018, 7.325, 18.545], [2.003, 7.325, 18.545], [-0.004, 1.131, 18.687], [4.011, 1.131, 18.687], [-0.004, 3.711, 19.303], [4.01, 3.711, 19.303], [-0.004, 6.288, 19.897], [4.011, 6.288, 19.897], [2.004, 11.419, 20.047], [6.018, 11.419, 20.047], [6.018, 4.731, 20.559], [2.003, 4.731, 20.559], [-0.004, 8.803, 20.67], [4.011, 8.803, 20.67], [4.01, 2.094, 21.188], [-0.005, 2.094, 21.188], [6.019, 7.252, 21.298], [2.004, 7.252, 21.298], [6.019, 9.785, 21.988], [2.004, 9.786, 21.988]]}, "structure_relaxed_in_r2scan": {"lattice_angstrom": [[8.029, 0.0, 0.0], [0.0, 11.333, 0.0], [-4.024, -2.412, 40.543]], "species": ["Ni", "Ni", "Sn", "Sn", "Sn", "Sn", "Sn", "Sn", "Sn", "Sn", "Ni", "Ni", "Ni", "Ni", "Ni", "Ni", "Sn", "Sn", "As", "As", "Ga", "Ga", "Ga", "Ga", "As", "As", "Al", "Al", "As", "As", "As", "As", "Al", "Al", "As", "As", "Ga", "Ga", "As", "As", "Ga", "Ga", "Al", "Al", "Al", "Al", "As", "As", "As", "As", "Ga", "As", "Ga", "As", "Ga", "As", "Ga", "As", "Al", "Al", "Al", "Al", "As", "As", "As", "As", "Ga", "As", "Ga", "As", "Ga", "As", "Ga", "As", "Al", "Al", "Al", "Al", "As", "As", "As", "As", "Ga", "As", "Ga", "As", "Ga", "As", "Ga", "As", "Al", "Al", "Al", "Al", "As", "As", "As", "As", "Ga", "As", "Ga", "As", "Ga", "As", "Ga", "As", "As", "As", "As", "As", "Al", "Al", "Al", "Al", "Ga", "Ga", "As", "Ga", "Ga", "As", "As", "As", "Al", "Al", "As", "As", "As", "As", "Al", "Al", "Sn", "Sn", "Ni", "Ni", "Ni", "Ni", "Ni", "Ni", "Sn", "Sn", "Sn", "Sn", "Sn", "Sn", "Sn", "Sn", "Ni", "Ni", "Ni", "Ni", "Ni", "Ni", "Sn", "Sn", "Sn", "Sn", "Sn", "Sn", "Sn", "Sn", "Ni", "Ni", "Ni", "Ni", "Ni", "Ni", "Sn", "Sn", "Sn", "Sn", "Sn", "Sn", "Sn", "Sn", "Ni", "Ni", "Ni", "Ni"], "cartesian_positions_angstrom": [[6.029, 3.449, -18.041], [2.014, 3.449, -18.041], [8.036, 8.58, -17.942], [4.021, 8.58, -17.942], [8.036, 1.915, -17.391], [4.022, 1.915, -17.391], [2.014, 5.998, -17.231], [6.029, 5.998, -17.231], [6.03, 10.529, -16.591], [2.015, 10.529, -16.591], [8.036, 4.39, -16.623], [4.021, 4.39, -16.623], [4.022, 6.967, -15.823], [8.036, 6.967, -15.822], [4.022, 9.345, -15.509], [8.037, 9.345, -15.509], [2.014, 3.5, -15.312], [6.029, 3.501, -15.312], [6.029, 7.91, -14.673], [2.014, 7.909, -14.673], [4.022, 5.245, -14.282], [0.009, 5.245, -14.282], [4.02, 11.205, -14.084], [8.035, 11.205, -14.084], [6.027, 1.312, -13.878], [2.012, 1.312, -13.878], [6.026, 8.497, -12.211], [2.012, 8.497, -12.211], [4.019, 4.241, -12.029], [8.034, 4.241, -12.029], [4.019, 9.883, -12.0], [8.034, 9.883, -12.0], [2.011, 2.806, -11.933], [6.026, 2.806, -11.934], [6.025, 7.106, -10.141], [2.01, 7.106, -10.141], [8.032, 5.703, -10.052], [4.018, 5.703, -10.052], [2.01, 1.386, -9.96], [6.025, 1.386, -9.96], [0.003, 11.3, -10.0], [4.018, 11.3, -10.0], [2.009, 8.474, -8.068], [6.024, 8.474, -8.068], [2.009, 2.852, -8.008], [6.024, 2.852, -8.008], [8.031, 4.266, -8.045], [4.016, 4.266, -8.045], [8.031, 9.883, -8.007], [4.016, 9.883, -8.007], [8.029, 0.0, -6.022], [6.022, 7.089, -6.022], [8.029, 5.667, -6.022], [6.022, 1.422, -6.022], [4.015, 0.0, -6.022], [2.007, 7.089, -6.022], [4.015, 5.667, -6.022], [2.007, 1.422, -6.022], [6.022, 8.5, -4.015], [6.022, 2.833, -4.015], [2.007, 8.5, -4.015], [2.007, 2.833, -4.015], [8.029, 9.911, -4.015], [8.029, 4.245, -4.015], [4.015, 9.911, -4.015], [4.015, 4.245, -4.015], [8.029, 0.0, -2.007], [6.022, 7.089, -2.007], [8.029, 5.667, -2.007], [6.022, 1.422, -2.007], [4.015, 0.0, -2.007], [2.007, 7.089, -2.007], [4.015, 5.667, -2.007], [2.007, 1.422, -2.007], [6.022, 8.5, 0.0], [6.022, 2.833, 0.0], [2.007, 8.5, 0.0], [2.007, 2.833, 0.0], [8.029, 9.911, 0.0], [8.029, 4.245, 0.0], [4.015, 9.911, 0.0], [4.015, 4.245, 0.0], [8.029, 0.0, 2.007], [6.022, 7.089, 2.007], [8.029, 5.667, 2.007], [6.022, 1.422, 2.007], [4.015, 0.0, 2.007], [2.007, 7.089, 2.007], [4.015, 5.667, 2.007], [2.007, 1.422, 2.007], [6.022, 8.5, 4.015], [6.022, 2.833, 4.015], [2.007, 8.5, 4.015], [2.007, 2.833, 4.015], [8.029, 9.911, 4.015], [8.029, 4.245, 4.015], [4.015, 9.911, 4.015], [4.015, 4.245, 4.015], [8.029, 0.0, 6.022], [6.022, 7.089, 6.022], [8.029, 5.667, 6.022], [6.022, 1.422, 6.022], [4.015, 0.0, 6.022], [2.007, 7.089, 6.022], [4.015, 5.667, 6.022], [2.007, 1.422, 6.022], [4.013, 9.946, 8.005], [8.028, 9.946, 8.005], [8.028, 4.225, 8.057], [4.013, 4.225, 8.057], [2.006, 8.558, 7.949], [6.021, 8.558, 7.949], [2.006, 2.806, 8.107], [6.021, 2.806, 8.107], [4.014, 11.426, 9.971], [-0.001, 11.426, 9.971], [6.02, 7.112, 9.902], [-0.002, 5.696, 10.029], [4.013, 5.696, 10.029], [2.006, 7.112, 9.902], [2.006, 1.5, 10.189], [6.021, 1.5, 10.189], [6.02, 8.626, 11.824], [2.006, 8.626, 11.824], [4.013, 10.02, 11.971], [8.028, 10.02, 11.971], [4.014, 4.598, 12.389], [-0.0, 4.598, 12.389], [2.005, 1.759, 12.767], [6.02, 1.759, 12.767], [6.02, 6.423, 13.353], [2.005, 6.423, 13.353], [8.027, 0.377, 13.562], [4.012, 0.377, 13.562], [-0.003, 2.841, 13.883], [4.012, 2.841, 13.883], [4.012, 5.408, 14.651], [8.026, 5.408, 14.651], [6.02, 10.591, 14.767], [2.005, 10.591, 14.767], [6.019, 3.781, 15.242], [2.005, 3.781, 15.242], [-0.002, 7.892, 15.485], [4.012, 7.892, 15.485], [4.012, 1.211, 15.95], [8.027, 1.211, 15.95], [2.005, 6.312, 16.112], [6.019, 6.312, 16.112], [2.005, 8.925, 16.661], [6.019, 8.925, 16.661], [2.005, 11.474, 17.345], [6.019, 11.474, 17.345], [4.012, 5.303, 17.422], [-0.003, 5.303, 17.422], [-0.002, 9.934, 17.972], [4.012, 9.934, 17.972], [2.005, 2.711, 17.996], [6.02, 2.711, 17.996], [6.02, 7.278, 18.571], [2.005, 7.278, 18.571], [-0.002, 1.163, 18.667], [4.012, 1.163, 18.667], [-0.003, 3.693, 19.316], [4.012, 3.693, 19.316], [-0.003, 6.231, 19.952], [4.012, 6.231, 19.952], [2.005, 11.404, 20.054], [6.02, 11.404, 20.054], [6.019, 4.698, 20.602], [2.005, 4.698, 20.602], [-0.002, 8.775, 20.659], [4.012, 8.775, 20.659], [4.013, 2.059, 21.188], [-0.002, 2.059, 21.188], [6.02, 7.261, 21.33], [2.005, 7.261, 21.331], [6.02, 9.761, 22.017], [2.005, 9.761, 22.017]]}}, {"contact_face": "(11-1)", "contact_strains_percent": [1.7, -4.4], "area_angstrom2": 113.8, "formula": "Al35As75Ga40Ni33Sn48", "electron_barrier_eV": 0.9, "hole_barrier_eV": 0.84, "interface_energy_J_per_m2": 0.94, "k_mesh": [4, 2, 1], "largest_force_eV_per_angstrom": 0.047, "relaxation_settled": true, "thickest_mixed_layer_angstrom": 0.0, "contact_atoms": 81, "contact_atoms_over_3.6_angstrom_from_the_semiconductors": 55, "structure_from_the_learned_potential": {"lattice_angstrom": [[4.015, 5.667, 0.0], [-12.044, 11.333, 0.0], [-1.984, 3.721, 43.324]], "species": ["Ni", "Ni", "Ni", "Ni", "Ni", "Ni", "Ni", "Ni", "Ni", "Sn", "Sn", "Sn", "Sn", "Sn", "Sn", "Sn", "Sn", "Sn", "Sn", "Sn", "Sn", "Ni", "Ni", "Ni", "As", "As", "As", "Ga", "As", "Ga", "Ga", "As", "Ga", "Ga", "Al", "Al", "As", "Al", "As", "Al", "Al", "As", "As", "As", "As", "As", "As", "As", "As", "Ga", "Ga", "Ga", "Ga", "Ga", "Al", "Al", "Al", "Al", "Al", "As", "As", "As", "As", "As", "Ga", "As", "Ga", "As", "Ga", "As", "Ga", "As", "Ga", "As", "Al", "Al", "Al", "Al", "Al", "As", "As", "As", "As", "As", "Ga", "As", "Ga", "As", "Ga", "As", "Ga", "As", "Ga", "As", "Al", "Al", "Al", "Al", "Al", "As", "As", "As", "As", "As", "Ga", "As", "Ga", "As", "Ga", "As", "Ga", "As", "Ga", "As", "Al", "Al", "Al", "Al", "Al", "As", "As", "As", "As", "As", "Ga", "As", "Ga", "As", "Ga", "As", "Ga", "As", "Ga", "As", "As", "As", "As", "As", "As", "Al", "Al", "Al", "Al", "Al", "Ga", "Ga", "Ga", "Ga", "Ga", "As", "As", "As", "As", "As", "As", "As", "Al", "As", "As", "Al", "Al", "Al", "As", "Al", "Ga", "As", "Ga", "Ga", "Ga", "As", "As", "As", "Ga", "As", "Ni", "Ni", "Sn", "Ni", "Sn", "Sn", "Sn", "Sn", "Sn", "Sn", "Sn", "Sn", "Sn", "Sn", "Sn", "Ni", "Ni", "Ni", "Ni", "Ni", "Ni", "Ni", "Ni", "Ni", "Sn", "Sn", "Sn", "Sn", "Sn", "Sn", "Sn", "Sn", "Sn", "Sn", "Sn", "Sn", "Ni", "Ni", "Ni", "Ni", "Ni", "Ni", "Ni", "Ni", "Ni", "Sn", "Sn", "Sn", "Sn", "Sn", "Sn", "Sn", "Sn", "Sn", "Sn", "Sn", "Sn"], "cartesian_positions_angstrom": [[1.789, 5.271, -18.793], [-7.542, 10.892, -18.805], [-4.909, 5.25, -18.782], [-6.827, 13.411, -18.402], [-1.467, 2.08, -18.385], [-4.165, 7.855, -18.283], [-0.66, 4.58, -18.122], [-10.003, 10.256, -18.078], [-3.295, 10.274, -18.073], [-9.118, 12.658, -17.605], [-6.465, 7.016, -17.554], [0.192, 7.069, -17.564], [-2.858, 5.964, -17.438], [-5.46, 11.56, -17.306], [3.8, 5.936, -17.192], [-0.977, 9.802, -16.351], [-7.893, 9.837, -16.304], [1.295, 4.286, -16.279], [-1.818, 3.174, -16.073], [-6.731, 14.42, -16.024], [-3.863, 8.838, -15.867], [-1.017, 5.592, -15.817], [-10.209, 11.251, -15.698], [-4.086, 12.927, -15.543], [-2.247, 7.026, -14.334], [-9.944, 13.156, -14.286], [-6.097, 7.29, -14.245], [-3.947, 11.033, -14.141], [-5.983, 12.756, -14.024], [-4.289, 5.611, -14.097], [-8.121, 11.436, -14.075], [2.224, 7.179, -13.932], [0.272, 5.71, -13.948], [-11.809, 11.453, -13.953], [-2.028, 8.344, -12.165], [-6.074, 8.511, -12.103], [-4.084, 4.175, -12.109], [-10.015, 14.164, -12.037], [-8.038, 9.979, -12.081], [-5.984, 14.192, -12.019], [-1.966, 2.938, -11.983], [-7.997, 15.588, -12.041], [-4.0, 9.84, -12.023], [0.066, 4.31, -11.97], [-6.032, 7.092, -10.083], [-2.033, 7.042, -10.08], [-6.001, 12.749, -10.041], [-10.02, 12.757, -10.034], [2.035, 7.139, -10.013], [-4.055, 5.619, -10.078], [-8.014, 11.336, -10.033], [-4.0, 11.315, -10.034], [-8.023, 17.014, -10.023], [0.032, 5.718, -9.974], [-2.021, 8.474, -8.053], [-6.023, 8.485, -8.041], [-6.012, 14.161, -8.027], [-10.028, 14.173, -8.02], [-2.005, 2.857, -8.001], [-4.034, 4.233, -8.041], [-8.023, 9.906, -8.033], [-4.016, 9.896, -8.029], [-8.02, 15.575, -8.031], [0.011, 4.25, -8.012], [-8.029, 11.333, -6.022], [-6.022, 12.756, -6.022], [-4.015, 5.667, -6.022], [-2.007, 7.089, -6.022], [-4.015, 11.333, -6.022], [-6.022, 7.089, -6.022], [4.015, 5.667, -6.022], [-10.037, 12.756, -6.022], [0.0, 5.667, -6.022], [2.007, 7.089, -6.022], [-6.022, 14.167, -4.015], [-2.007, 8.5, -4.015], [-6.022, 8.5, -4.015], [2.007, 2.833, -4.015], [-2.007, 2.833, -4.015], [-8.029, 9.911, -4.015], [-4.015, 4.245, -4.015], [-4.015, 9.911, -4.015], [-8.029, 15.578, -4.015], [0.0, 4.245, -4.015], [-8.029, 11.333, -2.007], [-6.022, 12.756, -2.007], [-4.015, 5.667, -2.007], [-2.007, 7.089, -2.007], [-4.015, 11.333, -2.007], [-6.022, 7.089, -2.007], [4.015, 5.667, -2.007], [-10.037, 12.756, -2.007], [0.0, 5.667, -2.007], [2.007, 7.089, -2.007], [-6.022, 14.167, 0.0], [-2.007, 8.5, 0.0], [-6.022, 8.5, 0.0], [2.007, 2.833, 0.0], [-2.007, 2.833, 0.0], [-8.029, 9.911, 0.0], [-4.015, 4.245, 0.0], [-4.015, 9.911, 0.0], [-8.029, 15.578, 0.0], [0.0, 4.245, 0.0], [-8.029, 11.333, 2.007], [-6.022, 12.756, 2.007], [-4.015, 5.667, 2.007], [-2.007, 7.089, 2.007], [-4.015, 11.333, 2.007], [-6.022, 7.089, 2.007], [4.015, 5.667, 2.007], [-10.037, 12.756, 2.007], [0.0, 5.667, 2.007], [2.007, 7.089, 2.007], [-6.022, 14.167, 4.015], [-2.007, 8.5, 4.015], [-6.022, 8.5, 4.015], [2.007, 2.833, 4.015], [-2.007, 2.833, 4.015], [-8.029, 9.911, 4.015], [-4.015, 4.245, 4.015], [-4.015, 9.911, 4.015], [-8.029, 15.578, 4.015], [0.0, 4.245, 4.015], [-8.029, 11.333, 6.022], [-6.022, 12.756, 6.022], [-4.015, 5.667, 6.022], [-2.007, 7.089, 6.022], [-4.015, 11.333, 6.022], [-6.022, 7.089, 6.022], [4.015, 5.667, 6.022], [-10.037, 12.756, 6.022], [0.0, 5.667, 6.022], [2.007, 7.089, 6.022], [0.002, 4.241, 8.017], [-4.036, 4.226, 8.015], [-8.021, 9.901, 8.024], [-8.022, 15.57, 8.032], [-4.024, 9.923, 8.065], [-10.034, 14.173, 8.013], [-2.033, 8.496, 8.02], [-2.009, 2.837, 8.022], [-6.013, 14.16, 8.034], [-6.019, 8.49, 8.049], [0.001, 5.685, 10.004], [-4.059, 5.632, 10.021], [-8.007, 11.335, 10.014], [-8.031, 17.003, 10.032], [-4.008, 11.345, 10.097], [-2.049, 7.045, 10.0], [-10.02, 12.737, 10.009], [2.014, 7.105, 10.04], [-6.01, 12.771, 10.071], [-6.027, 7.114, 10.112], [-4.088, 4.147, 11.99], [0.031, 4.264, 11.996], [-10.031, 14.189, 11.965], [-8.033, 9.975, 12.056], [-8.011, 15.598, 12.068], [-2.052, 8.383, 12.035], [-1.981, 2.874, 12.036], [-5.994, 14.202, 12.073], [-3.998, 9.899, 12.135], [-6.044, 8.535, 12.145], [-4.193, 5.582, 13.94], [-2.061, 6.848, 13.971], [-7.951, 17.13, 13.998], [-8.097, 11.481, 13.997], [0.126, 5.643, 14.041], [2.091, 7.182, 14.073], [-5.975, 12.793, 14.106], [-10.019, 13.127, 14.177], [-3.958, 11.012, 14.336], [-6.008, 7.286, 14.3], [-10.215, 11.229, 15.569], [-4.082, 12.914, 15.678], [1.241, 4.055, 15.982], [-1.713, 7.587, 16.044], [-7.838, 9.901, 16.142], [-0.563, 9.8, 16.169], [-3.918, 8.755, 16.152], [-6.614, 14.421, 16.221], [-1.566, 3.153, 16.279], [-6.288, 6.993, 17.398], [-9.0, 12.714, 17.35], [0.341, 6.977, 17.393], [-0.007, 0.277, 17.426], [-5.363, 11.582, 17.583], [-2.657, 5.984, 17.749], [-8.457, 8.341, 18.064], [0.9, 2.655, 18.09], [-1.733, 8.456, 18.281], [1.716, 5.141, 18.347], [-4.954, 5.217, 18.487], [-7.65, 10.887, 18.509], [-4.264, 7.811, 18.748], [-1.543, 2.003, 18.748], [-6.902, 13.395, 18.784], [-0.651, 4.432, 19.307], [-3.359, 10.171, 19.299], [-10.039, 10.131, 19.277], [-6.428, 9.054, 19.669], [-9.064, 14.728, 19.625], [0.323, 9.038, 19.704], [0.532, 1.63, 20.462], [-2.151, 7.356, 20.574], [-4.828, 13.0, 20.481], [-5.21, 6.26, 20.834], [-7.89, 11.924, 20.835], [1.5, 6.226, 20.798], [-4.327, 8.681, 21.285], [-6.984, 14.334, 21.305], [-1.625, 2.986, 21.291], [-3.569, 11.182, 21.682], [-10.243, 11.172, 21.661], [-0.845, 5.51, 21.687], [-0.062, 7.998, 22.103], [-6.793, 8.02, 22.075], [-9.47, 13.685, 22.024], [-3.192, 4.775, 22.548], [-5.913, 10.462, 22.574], [-8.575, 16.106, 22.535], [-8.96, 9.373, 22.84], [0.418, 3.668, 22.836], [-2.257, 9.376, 22.841], [2.005, 7.672, 23.754], [-4.688, 7.624, 23.673], [-7.372, 13.312, 23.714], [-3.761, 12.217, 24.053], [-10.456, 12.221, 24.037], [-1.065, 6.544, 24.111]]}, "structure_relaxed_in_r2scan": {"lattice_angstrom": [[4.015, 5.667, 0.0], [-12.044, 11.333, 0.0], [-2.026, 3.703, 43.35]], "species": ["Ni", "Ni", "Ni", "Ni", "Ni", "Ni", "Ni", "Ni", "Ni", "Sn", "Sn", "Sn", "Sn", "Sn", "Sn", "Sn", "Sn", "Sn", "Sn", "Sn", "Sn", "Ni", "Ni", "Ni", "As", "As", "As", "Ga", "As", "Ga", "Ga", "As", "Ga", "Ga", "Al", "Al", "As", "Al", "As", "Al", "Al", "As", "As", "As", "As", "As", "As", "As", "As", "Ga", "Ga", "Ga", "Ga", "Ga", "Al", "Al", "Al", "Al", "Al", "As", "As", "As", "As", "As", "Ga", "As", "Ga", "As", "Ga", "As", "Ga", "As", "Ga", "As", "Al", "Al", "Al", "Al", "Al", "As", "As", "As", "As", "As", "Ga", "As", "Ga", "As", "Ga", "As", "Ga", "As", "Ga", "As", "Al", "Al", "Al", "Al", "Al", "As", "As", "As", "As", "As", "Ga", "As", "Ga", "As", "Ga", "As", "Ga", "As", "Ga", "As", "Al", "Al", "Al", "Al", "Al", "As", "As", "As", "As", "As", "Ga", "As", "Ga", "As", "Ga", "As", "Ga", "As", "Ga", "As", "As", "As", "As", "As", "As", "Al", "Al", "Al", "Al", "Al", "Ga", "Ga", "Ga", "Ga", "Ga", "As", "As", "As", "As", "As", "As", "As", "Al", "As", "As", "Al", "Al", "Al", "As", "Al", "Ga", "As", "Ga", "Ga", "Ga", "As", "As", "As", "Ga", "As", "Ni", "Ni", "Sn", "Ni", "Sn", "Sn", "Sn", "Sn", "Sn", "Sn", "Sn", "Sn", "Sn", "Sn", "Sn", "Ni", "Ni", "Ni", "Ni", "Ni", "Ni", "Ni", "Ni", "Ni", "Sn", "Sn", "Sn", "Sn", "Sn", "Sn", "Sn", "Sn", "Sn", "Sn", "Sn", "Sn", "Ni", "Ni", "Ni", "Ni", "Ni", "Ni", "Ni", "Ni", "Ni", "Sn", "Sn", "Sn", "Sn", "Sn", "Sn", "Sn", "Sn", "Sn", "Sn", "Sn", "Sn"], "cartesian_positions_angstrom": [[1.781, 5.334, -18.842], [-7.518, 10.934, -18.853], [-4.903, 5.3, -18.807], [-6.808, 13.444, -18.425], [-1.453, 2.102, -18.41], [-4.151, 7.889, -18.297], [-0.678, 4.561, -18.107], [-10.003, 10.234, -18.063], [-3.277, 10.272, -18.063], [-9.085, 12.644, -17.621], [-6.467, 7.042, -17.571], [0.193, 7.076, -17.581], [-2.859, 5.975, -17.438], [-5.47, 11.574, -17.322], [3.832, 5.952, -17.238], [-1.017, 9.85, -16.344], [-7.911, 9.822, -16.33], [1.288, 4.339, -16.315], [-1.87, 3.181, -16.067], [-6.777, 14.421, -15.985], [-3.832, 8.841, -15.838], [-1.011, 5.599, -15.816], [-10.2, 11.257, -15.692], [-4.095, 12.906, -15.558], [-2.259, 7.007, -14.316], [-9.938, 13.17, -14.307], [-6.142, 7.242, -14.207], [-3.934, 11.021, -14.088], [-5.967, 12.726, -14.011], [-4.298, 5.599, -14.107], [-8.12, 11.451, -14.093], [2.24, 7.178, -13.928], [0.275, 5.722, -13.952], [-11.787, 11.435, -13.938], [-2.019, 8.328, -12.156], [-6.112, 8.487, -12.092], [-4.087, 4.176, -12.093], [-10.035, 14.154, -12.05], [-8.05, 9.993, -12.076], [-5.983, 14.186, -12.021], [-1.967, 2.942, -11.984], [-8.007, 15.576, -12.022], [-4.018, 9.799, -11.992], [0.06, 4.32, -11.966], [-6.04, 7.078, -10.065], [-2.033, 7.036, -10.065], [-5.998, 12.744, -10.036], [-10.026, 12.762, -10.034], [2.035, 7.138, -10.013], [-4.057, 5.616, -10.076], [-8.02, 11.344, -10.038], [-4.005, 11.301, -10.028], [-8.023, 17.014, -10.024], [0.031, 5.719, -9.976], [-2.022, 8.476, -8.055], [-6.03, 8.484, -8.044], [-6.012, 14.162, -8.033], [-10.031, 14.174, -8.026], [-2.006, 2.858, -8.008], [-4.035, 4.238, -8.036], [-8.025, 9.917, -8.034], [-4.02, 9.897, -8.021], [-8.02, 15.583, -8.028], [0.011, 4.257, -8.011], [-8.029, 11.333, -6.022], [-6.022, 12.756, -6.022], [-4.015, 5.667, -6.022], [-2.007, 7.089, -6.022], [-4.015, 11.333, -6.022], [-6.022, 7.089, -6.022], [4.015, 5.667, -6.022], [-10.037, 12.756, -6.022], [0.0, 5.667, -6.022], [2.007, 7.089, -6.022], [-6.022, 14.167, -4.015], [-2.007, 8.5, -4.015], [-6.022, 8.5, -4.015], [2.007, 2.833, -4.015], [-2.007, 2.833, -4.015], [-8.029, 9.911, -4.015], [-4.015, 4.245, -4.015], [-4.015, 9.911, -4.015], [-8.029, 15.578, -4.015], [0.0, 4.245, -4.015], [-8.029, 11.333, -2.007], [-6.022, 12.756, -2.007], [-4.015, 5.667, -2.007], [-2.007, 7.089, -2.007], [-4.015, 11.333, -2.007], [-6.022, 7.089, -2.007], [4.015, 5.667, -2.007], [-10.037, 12.756, -2.007], [0.0, 5.667, -2.007], [2.007, 7.089, -2.007], [-6.022, 14.167, 0.0], [-2.007, 8.5, 0.0], [-6.022, 8.5, 0.0], [2.007, 2.833, 0.0], [-2.007, 2.833, 0.0], [-8.029, 9.911, 0.0], [-4.015, 4.245, 0.0], [-4.015, 9.911, 0.0], [-8.029, 15.578, 0.0], [0.0, 4.245, 0.0], [-8.029, 11.333, 2.007], [-6.022, 12.756, 2.007], [-4.015, 5.667, 2.007], [-2.007, 7.089, 2.007], [-4.015, 11.333, 2.007], [-6.022, 7.089, 2.007], [4.015, 5.667, 2.007], [-10.037, 12.756, 2.007], [0.0, 5.667, 2.007], [2.007, 7.089, 2.007], [-6.022, 14.167, 4.015], [-2.007, 8.5, 4.015], [-6.022, 8.5, 4.015], [2.007, 2.833, 4.015], [-2.007, 2.833, 4.015], [-8.029, 9.911, 4.015], [-4.015, 4.245, 4.015], [-4.015, 9.911, 4.015], [-8.029, 15.578, 4.015], [0.0, 4.245, 4.015], [-8.029, 11.333, 6.022], [-6.022, 12.756, 6.022], [-4.015, 5.667, 6.022], [-2.007, 7.089, 6.022], [-4.015, 11.333, 6.022], [-6.022, 7.089, 6.022], [4.015, 5.667, 6.022], [-10.037, 12.756, 6.022], [0.0, 5.667, 6.022], [2.007, 7.089, 6.022], [0.005, 4.251, 8.012], [-4.031, 4.23, 8.009], [-8.015, 9.902, 8.016], [-8.02, 15.576, 8.025], [-4.02, 9.926, 8.06], [-10.032, 14.173, 8.014], [-2.029, 8.493, 8.029], [-2.004, 2.839, 8.028], [-6.011, 14.158, 8.041], [-6.016, 8.485, 8.056], [0.01, 5.698, 9.993], [-4.049, 5.626, 10.019], [-7.999, 11.328, 10.006], [-8.024, 16.999, 10.027], [-4.004, 11.34, 10.094], [-2.042, 7.047, 10.006], [-10.011, 12.726, 9.986], [2.026, 7.105, 10.038], [-6.005, 12.766, 10.072], [-6.018, 7.103, 10.106], [-4.071, 4.141, 11.973], [0.058, 4.26, 11.955], [-10.022, 14.163, 11.943], [-8.024, 9.963, 12.034], [-8.015, 15.591, 12.044], [-2.031, 8.368, 12.06], [-1.964, 2.874, 12.04], [-5.994, 14.199, 12.081], [-3.993, 9.877, 12.118], [-6.045, 8.51, 12.153], [-4.152, 5.565, 13.942], [-2.018, 6.806, 13.973], [-7.94, 17.118, 13.992], [-8.106, 11.478, 13.969], [0.171, 5.642, 13.986], [2.116, 7.207, 14.095], [-5.991, 12.785, 14.113], [-10.002, 13.111, 14.142], [-3.966, 11.011, 14.308], [-5.993, 7.233, 14.29], [-10.209, 11.236, 15.565], [-4.083, 12.918, 15.66], [1.364, 4.091, 15.943], [-1.747, 7.612, 16.038], [-7.828, 9.925, 16.136], [-0.582, 9.809, 16.176], [-3.927, 8.799, 16.177], [-6.612, 14.439, 16.226], [-1.468, 3.198, 16.328], [-6.3, 6.997, 17.401], [-9.017, 12.722, 17.352], [0.358, 6.994, 17.362], [-0.001, 0.282, 17.45], [-5.391, 11.614, 17.586], [-2.645, 5.959, 17.739], [-8.454, 8.362, 18.064], [0.878, 2.706, 18.056], [-1.711, 8.468, 18.272], [1.707, 5.153, 18.395], [-4.963, 5.206, 18.497], [-7.667, 10.889, 18.537], [-4.251, 7.784, 18.73], [-1.56, 1.993, 18.786], [-6.927, 13.4, 18.767], [-0.667, 4.447, 19.309], [-3.384, 10.182, 19.28], [-10.072, 10.138, 19.26], [-6.417, 9.065, 19.686], [-9.072, 14.722, 19.648], [0.322, 9.028, 19.722], [0.525, 1.649, 20.444], [-2.156, 7.373, 20.573], [-4.826, 13.028, 20.476], [-5.214, 6.264, 20.847], [-7.883, 11.933, 20.855], [1.486, 6.238, 20.83], [-4.327, 8.709, 21.272], [-6.987, 14.375, 21.304], [-1.648, 3.026, 21.316], [-3.581, 11.186, 21.672], [-10.254, 11.183, 21.651], [-0.855, 5.515, 21.698], [-0.082, 7.957, 22.141], [-6.801, 7.996, 22.097], [-9.485, 13.647, 22.036], [-3.215, 4.786, 22.544], [-5.92, 10.463, 22.579], [-8.592, 16.114, 22.52], [-8.98, 9.371, 22.853], [0.401, 3.652, 22.85], [-2.292, 9.364, 22.851], [1.962, 7.666, 23.759], [-4.716, 7.62, 23.667], [-7.381, 13.329, 23.701], [-3.758, 12.208, 24.076], [-10.45, 12.212, 24.057], [-1.071, 6.533, 24.157]]}}, {"contact_face": "(001)", "contact_strains_percent": [-1.0, -6.9], "area_angstrom2": 91.0, "formula": "Al28As56Ga28Ni36Sn48", "electron_barrier_eV": 1.06, "hole_barrier_eV": 0.68, "interface_energy_J_per_m2": 0.85, "rough_electron_barriers_at_the_semiconductors_upper_and_lower_faces_from_the_field_in_its_middle_eV": [1.14, 0.99], "k_mesh": [4, 2, 1], "largest_force_eV_per_angstrom": 0.028, "relaxation_settled": true, "thickest_mixed_layer_angstrom": 0.0, "contact_atoms": 84, "contact_atoms_over_3.6_angstrom_from_the_semiconductors": 60, "structure_from_the_learned_potential": {"lattice_angstrom": [[8.029, 0.0, 0.0], [0.0, 11.333, 0.0], [3.996, -1.918, 44.252]], "species": ["Sn", "Sn", "Sn", "Sn", "Ni", "Ni", "Ni", "Ni", "Sn", "Sn", "Sn", "Sn", "Ni", "Ni", "Ni", "Ni", "Sn", "Sn", "Sn", "Sn", "As", "As", "As", "As", "Ga", "Ga", "Ga", "Ga", "Al", "Al", "Al", "Al", "As", "As", "As", "As", "As", "As", "As", "As", "Ga", "Ga", "Ga", "Ga", "Al", "Al", "Al", "Al", "As", "As", "As", "As", "Ga", "As", "Ga", "As", "Ga", "As", "Ga", "As", "Al", "Al", "Al", "Al", "As", "As", "As", "As", "Ga", "As", "Ga", "As", "Ga", "As", "Ga", "As", "Al", "Al", "Al", "Al", "As", "As", "As", "As", "Ga", "As", "Ga", "As", "Ga", "As", "Ga", "As", "Al", "Al", "Al", "Al", "As", "As", "As", "As", "Ga", "As", "Ga", "As", "Ga", "As", "Ga", "As", "As", "As", "As", "As", "Al", "Al", "Al", "Al", "Ga", "Ga", "Ga", "Ga", "As", "As", "As", "As", "As", "As", "As", "As", "Al", "Al", "Al", "Al", "Sn", "Sn", "Sn", "Sn", "Ni", "Ni", "Ni", "Ni", "Sn", "Sn", "Sn", "Sn", "Ni", "Ni", "Ni", "Ni", "Sn", "Sn", "Sn", "Sn", "Sn", "Sn", "Sn", "Sn", "Ni", "Ni", "Ni", "Ni", "Ni", "Ni", "Ni", "Ni", "Sn", "Sn", "Sn", "Sn", "Sn", "Sn", "Sn", "Sn", "Ni", "Ni", "Ni", "Ni", "Sn", "Sn", "Sn", "Sn", "Sn", "Sn", "Sn", "Sn", "Ni", "Ni", "Ni", "Ni", "Ni", "Ni", "Ni", "Ni", "Sn", "Sn", "Sn", "Sn"], "cartesian_positions_angstrom": [[6.943, 2.18, -18.969], [2.929, 2.18, -18.969], [5.121, 7.846, -18.969], [1.106, 7.846, -18.969], [6.907, 4.385, -17.877], [2.892, 4.385, -17.877], [5.155, 10.052, -17.876], [1.14, 10.052, -17.876], [4.795, 0.982, -16.983], [0.78, 0.982, -16.983], [7.269, 6.648, -16.983], [3.254, 6.648, -16.983], [6.722, 2.428, -16.298], [2.707, 2.428, -16.298], [1.328, 8.095, -16.298], [5.343, 8.095, -16.298], [0.745, 4.05, -16.081], [4.76, 4.05, -16.081], [7.304, 9.716, -16.079], [3.289, 9.716, -16.08], [6.145, 1.495, -14.169], [2.13, 1.495, -14.169], [5.915, 7.16, -14.17], [1.9, 7.16, -14.17], [8.002, 5.679, -13.966], [3.987, 5.679, -13.966], [0.044, 11.348, -13.968], [4.059, 11.348, -13.968], [1.978, 2.825, -12.088], [5.993, 2.825, -12.088], [2.047, 8.493, -12.09], [6.061, 8.493, -12.09], [7.992, 4.228, -12.012], [3.977, 4.228, -12.012], [4.062, 9.896, -12.013], [0.048, 9.896, -12.013], [2.02, 7.085, -10.065], [2.004, 1.417, -10.064], [6.019, 1.417, -10.064], [6.035, 7.085, -10.065], [4.022, 5.663, -10.012], [0.007, 5.663, -10.013], [4.016, 11.329, -10.013], [8.031, 11.329, -10.013], [6.022, 8.49, -8.042], [2.007, 8.49, -8.042], [2.01, 2.823, -8.042], [6.025, 2.823, -8.042], [0.004, 4.235, -8.02], [4.019, 4.234, -8.02], [4.013, 9.901, -8.021], [8.028, 9.901, -8.02], [8.029, 0.0, -6.022], [6.022, 7.089, -6.022], [8.029, 5.667, -6.022], [6.022, 1.422, -6.022], [4.015, 0.0, -6.022], [2.007, 7.089, -6.022], [4.015, 5.667, -6.022], [2.007, 1.422, -6.022], [6.022, 8.5, -4.015], [6.022, 2.833, -4.015], [2.007, 8.5, -4.015], [2.007, 2.833, -4.015], [8.029, 9.911, -4.015], [8.029, 4.245, -4.015], [4.015, 9.911, -4.015], [4.015, 4.245, -4.015], [8.029, 0.0, -2.007], [6.022, 7.089, -2.007], [8.029, 5.667, -2.007], [6.022, 1.422, -2.007], [4.015, 0.0, -2.007], [2.007, 7.089, -2.007], [4.015, 5.667, -2.007], [2.007, 1.422, -2.007], [6.022, 8.5, 0.0], [6.022, 2.833, 0.0], [2.007, 8.5, 0.0], [2.007, 2.833, 0.0], [8.029, 9.911, 0.0], [8.029, 4.245, 0.0], [4.015, 9.911, 0.0], [4.015, 4.245, 0.0], [8.029, 0.0, 2.007], [6.022, 7.089, 2.007], [8.029, 5.667, 2.007], [6.022, 1.422, 2.007], [4.015, 0.0, 2.007], [2.007, 7.089, 2.007], [4.015, 5.667, 2.007], [2.007, 1.422, 2.007], [6.022, 8.5, 4.015], [6.022, 2.833, 4.015], [2.007, 8.5, 4.015], [2.007, 2.833, 4.015], [8.029, 9.911, 4.015], [8.029, 4.245, 4.015], [4.015, 9.911, 4.015], [4.015, 4.245, 4.015], [8.029, 0.0, 6.022], [6.022, 7.089, 6.022], [8.029, 5.667, 6.022], [6.022, 1.422, 6.022], [4.015, 0.0, 6.022], [2.007, 7.089, 6.022], [4.015, 5.667, 6.022], [2.007, 1.422, 6.022], [8.025, 4.23, 8.01], [4.01, 4.23, 8.01], [8.027, 9.897, 8.01], [4.012, 9.897, 8.011], [6.024, 8.488, 8.054], [2.009, 8.488, 8.054], [1.998, 2.82, 8.055], [6.012, 2.821, 8.055], [0.046, 5.67, 9.986], [4.061, 5.67, 9.986], [3.961, 11.336, 9.987], [7.976, 11.336, 9.987], [2.055, 7.086, 10.086], [5.967, 1.418, 10.087], [1.952, 1.418, 10.087], [6.07, 7.086, 10.086], [4.073, 4.198, 11.934], [0.058, 4.197, 11.934], [3.938, 9.864, 11.935], [7.953, 9.864, 11.935], [5.843, 8.36, 12.212], [1.829, 8.36, 12.212], [2.166, 2.694, 12.214], [6.18, 2.694, 12.214], [3.279, 5.794, 14.011], [7.293, 5.794, 14.011], [0.719, 11.459, 14.014], [4.734, 11.459, 14.014], [6.698, 1.673, 14.345], [2.684, 1.673, 14.345], [1.309, 7.34, 14.345], [5.324, 7.34, 14.345], [7.262, 8.816, 14.886], [3.247, 8.815, 14.886], [0.746, 3.148, 14.889], [4.761, 3.148, 14.889], [5.081, 5.37, 15.861], [2.926, 11.037, 15.861], [6.94, 11.037, 15.861], [1.066, 5.37, 15.861], [6.928, 1.932, 16.953], [2.913, 1.932, 16.953], [5.092, 7.598, 16.953], [1.077, 7.598, 16.953], [0.968, 10.698, 17.442], [3.025, 5.031, 17.442], [4.982, 10.698, 17.442], [7.039, 5.031, 17.442], [0.97, 3.42, 17.692], [3.023, 9.086, 17.691], [4.984, 3.42, 17.692], [7.038, 9.087, 17.691], [1.009, 8.754, 19.35], [2.984, 3.087, 19.35], [5.023, 8.754, 19.35], [6.999, 3.087, 19.35], [0.967, 1.434, 19.509], [3.026, 7.101, 19.508], [4.982, 1.434, 19.509], [7.041, 7.101, 19.508], [0.988, 4.532, 20.114], [3.006, 10.198, 20.114], [5.002, 4.532, 20.114], [7.021, 10.198, 20.114], [1.021, 6.76, 21.112], [2.973, 1.093, 21.112], [5.036, 6.76, 21.112], [6.988, 1.093, 21.112], [0.993, 8.986, 22.113], [3.001, 3.32, 22.112], [5.008, 8.986, 22.113], [7.016, 3.32, 22.112], [0.968, 0.756, 22.71], [3.026, 6.423, 22.711], [4.983, 0.756, 22.71], [7.041, 6.423, 22.711], [1.007, 4.762, 22.868], [2.988, 10.429, 22.868], [5.022, 4.762, 22.868], [7.003, 10.429, 22.868], [0.976, 10.112, 24.524], [3.02, 4.445, 24.524], [4.99, 10.112, 24.524], [7.035, 4.445, 24.524], [0.94, 2.82, 24.794], [3.055, 8.488, 24.795], [4.955, 2.82, 24.794], [7.07, 8.488, 24.795]]}, "structure_relaxed_in_r2scan": {"lattice_angstrom": [[8.029, 0.0, 0.0], [0.0, 11.333, 0.0], [3.996, -1.933, 44.28]], "species": ["Sn", "Sn", "Sn", "Sn", "Ni", "Ni", "Ni", "Ni", "Sn", "Sn", "Sn", "Sn", "Ni", "Ni", "Ni", "Ni", "Sn", "Sn", "Sn", "Sn", "As", "As", "As", "As", "Ga", "Ga", "Ga", "Ga", "Al", "Al", "Al", "Al", "As", "As", "As", "As", "As", "As", "As", "As", "Ga", "Ga", "Ga", "Ga", "Al", "Al", "Al", "Al", "As", "As", "As", "As", "Ga", "As", "Ga", "As", "Ga", "As", "Ga", "As", "Al", "Al", "Al", "Al", "As", "As", "As", "As", "Ga", "As", "Ga", "As", "Ga", "As", "Ga", "As", "Al", "Al", "Al", "Al", "As", "As", "As", "As", "Ga", "As", "Ga", "As", "Ga", "As", "Ga", "As", "Al", "Al", "Al", "Al", "As", "As", "As", "As", "Ga", "As", "Ga", "As", "Ga", "As", "Ga", "As", "As", "As", "As", "As", "Al", "Al", "Al", "Al", "Ga", "Ga", "Ga", "Ga", "As", "As", "As", "As", "As", "As", "As", "As", "Al", "Al", "Al", "Al", "Sn", "Sn", "Sn", "Sn", "Ni", "Ni", "Ni", "Ni", "Sn", "Sn", "Sn", "Sn", "Ni", "Ni", "Ni", "Ni", "Sn", "Sn", "Sn", "Sn", "Sn", "Sn", "Sn", "Sn", "Ni", "Ni", "Ni", "Ni", "Ni", "Ni", "Ni", "Ni", "Sn", "Sn", "Sn", "Sn", "Sn", "Sn", "Sn", "Sn", "Ni", "Ni", "Ni", "Ni", "Sn", "Sn", "Sn", "Sn", "Sn", "Sn", "Sn", "Sn", "Ni", "Ni", "Ni", "Ni", "Ni", "Ni", "Ni", "Ni", "Sn", "Sn", "Sn", "Sn"], "cartesian_positions_angstrom": [[6.951, 2.16, -18.977], [2.937, 2.16, -18.977], [5.111, 7.827, -18.977], [1.096, 7.827, -18.977], [6.878, 4.384, -17.878], [2.863, 4.384, -17.878], [5.184, 10.05, -17.878], [1.169, 10.05, -17.878], [4.82, 0.999, -16.997], [0.805, 0.999, -16.997], [7.242, 6.666, -16.997], [3.227, 6.666, -16.997], [6.762, 2.445, -16.282], [2.747, 2.445, -16.282], [1.285, 8.112, -16.282], [5.3, 8.112, -16.282], [0.789, 4.08, -16.114], [4.804, 4.08, -16.114], [7.258, 9.746, -16.113], [3.244, 9.746, -16.113], [6.128, 1.486, -14.159], [2.113, 1.486, -14.159], [5.931, 7.152, -14.159], [1.917, 7.152, -14.159], [8.02, 5.674, -13.975], [4.005, 5.674, -13.975], [0.025, 11.342, -13.975], [4.04, 11.342, -13.975], [1.968, 2.829, -12.078], [5.983, 2.829, -12.078], [2.058, 8.496, -12.078], [6.072, 8.496, -12.078], [7.984, 4.234, -12.004], [3.97, 4.234, -12.004], [4.071, 9.901, -12.004], [0.056, 9.901, -12.004], [2.016, 7.082, -10.059], [2.007, 1.414, -10.059], [6.022, 1.415, -10.059], [6.031, 7.082, -10.059], [4.017, 5.664, -10.011], [0.002, 5.664, -10.011], [4.021, 11.331, -10.011], [8.036, 11.331, -10.011], [6.022, 8.493, -8.039], [2.007, 8.493, -8.039], [2.012, 2.826, -8.039], [6.026, 2.826, -8.039], [0.005, 4.239, -8.019], [4.02, 4.239, -8.019], [4.014, 9.905, -8.019], [8.028, 9.905, -8.019], [8.029, 0.0, -6.022], [6.022, 7.089, -6.022], [8.029, 5.667, -6.022], [6.022, 1.422, -6.022], [4.015, 0.0, -6.022], [2.007, 7.089, -6.022], [4.015, 5.667, -6.022], [2.007, 1.422, -6.022], [6.022, 8.5, -4.015], [6.022, 2.833, -4.015], [2.007, 8.5, -4.015], [2.007, 2.833, -4.015], [8.029, 9.911, -4.015], [8.029, 4.245, -4.015], [4.015, 9.911, -4.015], [4.015, 4.245, -4.015], [8.029, 0.0, -2.007], [6.022, 7.089, -2.007], [8.029, 5.667, -2.007], [6.022, 1.422, -2.007], [4.015, 0.0, -2.007], [2.007, 7.089, -2.007], [4.015, 5.667, -2.007], [2.007, 1.422, -2.007], [6.022, 8.5, 0.0], [6.022, 2.833, 0.0], [2.007, 8.5, 0.0], [2.007, 2.833, 0.0], [8.029, 9.911, 0.0], [8.029, 4.245, 0.0], [4.015, 9.911, 0.0], [4.015, 4.245, 0.0], [8.029, 0.0, 2.007], [6.022, 7.089, 2.007], [8.029, 5.667, 2.007], [6.022, 1.422, 2.007], [4.015, 0.0, 2.007], [2.007, 7.089, 2.007], [4.015, 5.667, 2.007], [2.007, 1.422, 2.007], [6.022, 8.5, 4.015], [6.022, 2.833, 4.015], [2.007, 8.5, 4.015], [2.007, 2.833, 4.015], [8.029, 9.911, 4.015], [8.029, 4.245, 4.015], [4.015, 9.911, 4.015], [4.015, 4.245, 4.015], [8.029, 0.0, 6.022], [6.022, 7.089, 6.022], [8.029, 5.667, 6.022], [6.022, 1.422, 6.022], [4.015, 0.0, 6.022], [2.007, 7.089, 6.022], [4.015, 5.667, 6.022], [2.007, 1.422, 6.022], [8.028, 4.242, 8.011], [4.013, 4.242, 8.011], [8.026, 9.908, 8.011], [4.012, 9.908, 8.011], [6.025, 8.498, 8.047], [2.01, 8.498, 8.047], [2.0, 2.831, 8.047], [6.014, 2.831, 8.047], [0.046, 5.687, 9.987], [4.061, 5.687, 9.987], [3.961, 11.354, 9.987], [7.976, 11.354, 9.987], [2.056, 7.097, 10.076], [5.965, 1.43, 10.076], [1.951, 1.43, 10.076], [6.071, 7.097, 10.076], [4.04, 4.217, 11.944], [0.025, 4.217, 11.944], [3.977, 9.884, 11.944], [7.992, 9.884, 11.944], [5.878, 8.372, 12.209], [1.863, 8.372, 12.209], [2.139, 2.706, 12.209], [6.153, 2.706, 12.209], [3.257, 5.774, 14.039], [7.272, 5.774, 14.039], [0.742, 11.441, 14.04], [4.756, 11.441, 14.04], [6.722, 1.672, 14.337], [2.708, 1.672, 14.337], [1.29, 7.338, 14.336], [5.305, 7.338, 14.336], [7.252, 8.809, 14.881], [3.237, 8.809, 14.881], [0.76, 3.142, 14.881], [4.775, 3.142, 14.881], [5.102, 5.367, 15.852], [2.91, 11.034, 15.852], [6.924, 11.034, 15.852], [1.088, 5.367, 15.852], [6.924, 1.948, 16.94], [2.91, 1.948, 16.94], [5.102, 7.615, 16.94], [1.087, 7.615, 16.94], [0.961, 10.699, 17.433], [3.036, 5.032, 17.433], [4.976, 10.699, 17.433], [7.051, 5.032, 17.433], [0.973, 3.438, 17.707], [3.024, 9.105, 17.707], [4.987, 3.438, 17.707], [7.038, 9.105, 17.707], [1.013, 8.707, 19.366], [2.983, 3.041, 19.366], [5.028, 8.707, 19.366], [6.998, 3.041, 19.366], [0.972, 1.407, 19.486], [3.025, 7.074, 19.486], [4.986, 1.407, 19.486], [7.039, 7.074, 19.486], [0.982, 4.51, 20.119], [3.014, 10.177, 20.119], [4.997, 4.51, 20.119], [7.029, 10.177, 20.119], [1.011, 6.759, 21.118], [2.985, 1.092, 21.118], [5.026, 6.759, 21.118], [7.0, 1.092, 21.118], [0.998, 9.007, 22.115], [2.999, 3.341, 22.116], [5.012, 9.007, 22.115], [7.013, 3.341, 22.116], [0.981, 0.779, 22.748], [3.015, 6.446, 22.748], [4.996, 0.779, 22.748], [7.03, 6.446, 22.748], [1.0, 4.81, 22.852], [2.996, 10.476, 22.853], [5.014, 4.81, 22.852], [7.011, 10.476, 22.853], [0.994, 10.068, 24.534], [3.001, 4.401, 24.534], [5.009, 10.068, 24.534], [7.016, 4.401, 24.534], [0.919, 2.802, 24.807], [3.077, 8.469, 24.807], [4.934, 2.802, 24.807], [7.092, 8.469, 24.807]]}}], "notes_on_the_results": {"notes": ["the search could add or remove atoms at the chemical potentials given, as if from a reservoir, and the interface energy includes what that gained; had the two crystals been their only source, with pure elements left over or the alloy's proportions shifted, the same cells would give 0.93 J/m², or less if those elements reacted in turn"]}, "run_times": ["structure search with the learned potential PET-MAD, 5 runs (178 to 231 atoms): 825 to 1,264 s each on 16 vCPUs (AMD EPYC).", "r²SCAN relaxation in our DFT code, 3 runs (188 to 231 atoms): 137 to 279 s each on 60 vCPUs (AMD EPYC).", "r²SCAN single point in our DFT code (188 atoms): 1,382 s on 60 vCPUs (AMD EPYC).", "r²SCAN relaxation in our DFT code (178 atoms): 214 s on 16 vCPUs (AMD EPYC).", "r²SCAN single point in our DFT code, 3 runs (178 to 231 atoms): 117 to 401 s each on 60 vCPUs (AMD EPYC, Intel Xeon)."]}